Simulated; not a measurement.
{"formula": "Ba3Bi(BO3)3", "space_group": "R-3", "property": "electric field gradients and quadrupole couplings", "method": {"name": "r²SCAN", "program": "dft", "known_error": "In our tests on 74 crystals, 83 quadrupole couplings of various elements lay typically 10% from the measured ones, and within 25% four times in five, though small ones can be far off."}, "notes": ["The gradients are for atoms at rest. Vzz is the tensor's principal value of largest size. A coupling is the size of eQVzz/h, for the isotope's tabulated quadrupole moment Q (Stone, IAEA, INDC(NDS)-0833, 2021, and for Bi arXiv:2503.19488). A site's number counts its element's sites in the structure's order. The gradients are calculated with harder PAW data than usual, which can change the gradients at elements other than Bi by about a tenth.", "Spin–orbit coupling is left out, which can move the gradients at and beside Bi. In our tests it moved some heavy elements' by next to nothing, and Bi's in Bi₂Se₃ by over half.", "The remaining notes are on the crystal's structure and ground state.", "With spin–orbit coupling a gap in r²SCAN is usually too narrow, so it needn't be nearer the real one than the gap without."], "structure": {"cell": {"a": 12.983, "c": 9.657}, "sites": [["Ba", "18f", 0.0394, 0.4667, 0.3074], ["Bi", "3a", 0, 0, 0], ["Bi", "3b", 0, 0, 0.5], ["B", "18f", 0.0576, 0.1968, 0.2381], ["O", "18f", 0.0058, 0.2569, 0.1839], ["O", "18f", 0.0386, 0.879, 0.1554], ["O", "18f", 0.0535, 0.1775, 0.3804]], "relaxed_in": "r²SCAN", "starting_structure": "a guess, made by putting other elements into another crystal's structure, and relaxing or resizing it with learned potentials"}, "values": {"sites": {"Ba": {"Vzz_1e21_V_per_m2": 7.55, "asymmetry": 0.48, "isotope": "137Ba", "quadrupole_coupling_size_MHz": 43.1, "highest_NQR_line_MHz": 22.4}, "Bi1": {"Vzz_1e21_V_per_m2": -8.18, "asymmetry": 0.0, "Vzz_axis": "along c", "isotope": "209Bi", "quadrupole_coupling_size_MHz": 83.4, "highest_NQR_line_MHz": 13.9}, "Bi2": {"Vzz_1e21_V_per_m2": -2.29, "asymmetry": 0.0, "Vzz_axis": "along c", "isotope": "209Bi", "quadrupole_coupling_size_MHz": 23.3, "highest_NQR_line_MHz": 3.89}, "B": {"Vzz_1e21_V_per_m2": 3.05, "asymmetry": 0.19, "isotope": "11B", "quadrupole_coupling_size_MHz": 2.99, "highest_NQR_line_MHz": 1.5}, "O1": {"Vzz_1e21_V_per_m2": -6.09, "asymmetry": 0.37, "isotope": "17O", "quadrupole_coupling_size_MHz": 3.77, "highest_NQR_line_MHz": 1.1}, "O2": {"Vzz_1e21_V_per_m2": -7.05, "asymmetry": 0.63, "isotope": "17O", "quadrupole_coupling_size_MHz": 4.37, "highest_NQR_line_MHz": 1.23}, "O3": {"Vzz_1e21_V_per_m2": -5.91, "asymmetry": 0.75, "isotope": "17O", "quadrupole_coupling_size_MHz": 3.66, "highest_NQR_line_MHz": 1.01}}}, "ground_state": {"method": "r²SCAN", "program": "dft", "energy_above_hull_meV_per_atom": 0, "magnetic_order": "none"}, "notes_on_the_results": {"notes": ["By Löwdin's projections, Bi1's p orbital along the axis of Vzz holds 0.49 electrons, and the two across it 0.47 each on average; Bi2's p orbital along the axis of Vzz holds 0.51 electrons, and the two across it 0.51 each on average. These counts move charge from anions to cations, so they compare only between sites with like neighbours, and to about 0.03 electron. In our tests an imbalance of under 0.2 electron followed the gradient poorly.", "The remaining notes are on the crystal's structure and ground state.", "Without spin–orbit coupling, a wide gap in r²SCAN of an oxide of Bi is typically within about 10% of the measured edge of absorption."]}, "run_times": {"this_property": ["r²SCAN single point with electric field gradients (32 atoms, 100 k-points, 800 eV cutoff): 25 s on 16 vCPUs (AMD EPYC).", "r²SCAN single point (32 atoms, 100 k-points): 25 s on 16 vCPUs (AMD EPYC).", "Together these used 13 vCPU-minutes."]}}